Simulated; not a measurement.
{"formula": "CaCu2Al5", "space_group": "Immm", "property": "optical response and colour of a metal", "method": {"name": "r²SCAN", "program": "dft", "known_error": "In our tests on 21 metals, its reflectance near 633 nm missed the measured one by 4 percentage points in the median, but by 19 to 28 in copper, TiN and AuAl₂, and in an earlier test by 38 in VN."}, "notes": ["The spectrum is that of independent particles, without local fields or spin–orbit coupling. The free electrons' damping isn't calculated, but taken as 0.1 eV. The transitions between bands are smeared by 0.1 eV, and their lifetimes, which would smooth peaks and dips, are left out.", "A reflectance is a flat surface's at normal incidence, and the colour is that of its mirror reflection in daylight. They and ε are means over polarisations. The film is free-standing and has that mean ε, and the sunlight is AM1.5G. The sphere is far smaller than the wavelength, and a value for a range is a mean over photon energy.", "r²SCAN puts the filled d bands of Cu too high, so any transitions from them begin too low, in a true metal by some tenths of an eV.", "The lowest plasmon is taken as the first energy at which ε₁ rises through zero with an ε₂ under 2, or under 5 if that zero is sharp. The strongest peak of energy loss can lie far higher. Over 8 eV ε₁ often grazes zero, so the plasmon can be many eV wide, and another zero could have counted. Its energy hasn't been tested against measurement."], "values": {"unscreened_plasma_energy_of_free_electrons_eV": 5.29, "least_unscreened_plasma_energy_over_polarisations_eV": 4.66, "polarisation_of_plasmon_and_onset": "along a", "lowest_plasmon_eV": 14.49, "interband_onset_eV": null, "reflectance_percent": {"450 nm": 67, "550 nm": 64, "633 nm": 58, "650 nm": 58}, "permittivity_at_633_nm": {"ε1": 9.1, "ε2": 33}, "interband_ε2": {"0.5 eV": 38, "0.75 eV": 20, "1 eV": 14, "1.25 eV": 23, "1.5 eV": 27, "2 eV": 34, "3 eV": 21, "5 eV": 4.1}, "colour_CIELAB": {"L*": 84, "a*": -4, "b*": -3, "C*": 5}, "sunlight_absorbed_by_an_opaque_piece_percent": 38, "daylight_through_a_10_nm_film_percent": 10, "width_of_hyperbolic_range_eV": 0.0, "absorption_of_a_small_sphere_in_water_um2_per_um3": {"400 to 700 nm": 8.4, "700 to 1350 nm": 4.7}, "mean_interband_ε2_from_800_to_2500_nm": 23}, "structure": {"cell": {"a": 3.956, "b": 7.225, "c": 9.585}, "sites": [["Ca", "2a", 0, 0, 0], ["Cu", "4j", 0.5, 0, 0.2519], ["Al", "2d", 0.5, 0, 0.5], ["Al", "8l", 0, 0.1872, 0.3463]], "relaxed_in": "r²SCAN", "starting_structure": "a calculated one from the Alexandria database"}, "ground_state": {"method": "r²SCAN", "program": "dft", "energy_above_hull_meV_per_atom": 0, "magnetic_order": "none"}, "notes_on_the_results": {"notes": ["The free electrons' plasma energy is 5.29 eV (6.3 along a, 4.8 along b and 4.7 along c). The plasmon is given for light polarised along a, where the crystal conducts best. That polarisation's ε₁ first rises through zero at 1.28 eV, but with an ε₂ of 15 that is too damped to count as a plasmon. The lowest zero that is sharp, or has little loss, is the plasmon at 14.49 eV.", "Up to 8 eV, the mean ε₂ of the transitions between bands has a local peak of 39 at 2.2 eV. For light polarised along a, the ε₂ of the transitions between bands is already over 1 at 0.3 eV, the lowest energy that is looked at, so no onset is given. A clear window, in which it stays under 1 just above the plasmon, is looked for only where the plasmon lies under 5 eV.", "At 633 nm, depending on the polarisation, it reflects 55% along a, 59% along b and 61% along c, a contrast of 6 points.", "The absorption of a small sphere of it in water has no strong, clear peak between 0.5 and 5 eV, but rises to 92 μm² per μm³ by 5 eV. The sphere's plasmon needs ε₁ near −3.5 and a small ε₂.", "From 0.84 eV to 1.27 eV, ε₁ is negative for one polarisation and positive for another, and that is the widest of several such stretches. But to count as hyperbolic it has to be larger in size than ε₂ in both, and no such range is 0.05 eV wide. Within that stretch it comes nearest at 1.04 eV, where ε is −19 + 12i along a, 1.9 + 14i along b and 20 + 25i along c."]}, "run_times": {"this_property": ["r²SCAN single point with independent-particle optics (8 atoms, 540 k-points, 46 empty bands): 27 min on 4 vCPUs (AMD EPYC)."]}}